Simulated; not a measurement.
{"formula": "HgTe", "space_group": "P3_221", "property": "quasiparticle band gap", "method": {"name": "G₀W₀ from r²SCAN, without phonons or spin–orbit coupling, but for the values that name the coupling", "program": "dft", "known_error": "In our tests on 16 semiconductors with heavy atoms, none an oxide, G₀W₀ from r²SCAN missed the measured band gap by 0.2 eV on average without spin–orbit coupling, and by 0.13 with it."}, "notes": ["For the gap with spin–orbit coupling, each band edge is moved as the coupling moves it in r²SCAN.", "The DFT code gives the quasiparticle levels, and our own scripts extrapolate them in plane waves and k-points and interpolate them onto a denser mesh of k-points."], "structure": {"cell": {"a": 4.558, "c": 10.284}, "sites": [["Hg", "3a", 0.3374, 0, "2/3"], ["Te", "3b", 0.4695, 0, "1/6"]], "relaxed_in": "r²SCAN+rVV10", "starting_structure": "a calculated one from the Materials Project"}, "values": {"band_gap_eV": 0.97, "gap_type": "indirect", "valence_top_at": "A", "conduction_bottom_at": "Γ", "least_direct_gap_eV": 1.21, "least_direct_gap_at": "Γ", "numerical_error_eV": 0.06, "quasiparticle_weight_at_valence_top": 0.76, "quasiparticle_weight_at_conduction_bottom": 0.78, "gap_between_the_same_states_in_r²SCAN_eV": 0.7, "gap_between_the_same_states_with_bare_exchange_eV": 4.6, "band_gap_with_spin_orbit_eV": 0.94, "least_direct_gap_with_spin_orbit_eV": 1.01}, "measured": ["Measured on HgTe (F-43m): band gap 0 eV (a semimetal, at an unstated temperature).", "Measured on HgTe (zincblende, F-43m): band gap 0.0 eV (298 K, zero-gap, direct)."], "ground_state": {"method": "r²SCAN+rVV10", "program": "dft", "energy_above_hull_meV_per_atom": 9, "band_gap_eV": 0.69, "band_gap_with_spin_orbit_eV": 0.65, "magnetic_order": "none"}, "notes_on_the_results": {"notes": ["G₀W₀ starts from r²SCAN without rVV10, whose gap on this structure is 0.70 eV.", "On 72 k-points, with the screening and the empty bands cut off at 100 eV, G₀W₀'s gap is an unconverged 1.01 eV. Extrapolating the mesh, from 36 and 72 points, changes that by −0.01 eV. Extrapolating the basis, by runs with harder PAW files and cutoffs of up to 260 eV on a coarser mesh, and by a remainder that is fitted to higher cutoffs in small cells, changes it by −0.02 eV. The numerical error is about ±0.06 eV, mostly from the basis.", "The remaining notes are on the crystal's structure and ground state.", "The crystal lies 9 meV per atom above another structure of this formula, a measured one (COD 1537778) in space group F-43m."]}, "run_times": {"this_property": ["G₀W₀@r²SCAN quasiparticle energies with their ground state, 5 runs (6 atoms): from 7 s (4 k-points, 474 bands, 100 eV screening cutoff) to 51 s (4 k-points, 1,815 bands, 260 eV screening cutoff) on 4 vCPUs (AMD EPYC), summing to 2.0 min.", "G₀W₀@r²SCAN quasiparticle energies with their ground state (6 atoms, 72 k-points, 474 bands, 100 eV screening cutoff): 27 s on 16 vCPUs (AMD EPYC).", "r²SCAN+rVV10 single point with band energies, 2 runs (6 atoms, 144 k-points): 8 s (bands at 2 k-points) and 12 s (bands at 13 k-points) on 4 vCPUs (AMD EPYC).", "r²SCAN single point, 2 runs (6 atoms): 9 s (75 k-points) and 18 s (243 k-points) on 4 vCPUs (Intel Xeon Platinum 8488C).", "r²SCAN single point with band energies, 3 runs (6 atoms, 144 k-points): from 9 s (bands at 3 k-points) to 29 s (bands at 113 k-points) on 4 vCPUs, summing to 50 s.", "r²SCAN+SOC single point with band energies (6 atoms, 108 k-points, with a search for the band edges over many further k-points): 11 s on 16 vCPUs (AMD EPYC).", "Together these used 25 vCPU-minutes."]}}